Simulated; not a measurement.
{"formula": "Nb14WIr", "space_group": "Cmmm", "property": "plasma frequency and Fermi velocity", "method": {"name": "r²SCAN", "program": "The DFT code and BoltzTraP2 26.3.1", "known_error": "In our tests on 28 metals, its plasma frequencies missed the measured ones by 13% in the median and were mostly too high, most of all in the magnets Fe and FeSn, at 1.7 and 2.6 times the measured."}, "notes": ["BoltzTraP2 interpolated the bands from 12844 irreducible k-points. The sums over the Fermi surface are at 300 K, without spin–orbit coupling. The plasma frequency is Drude's, unscreened. All electrons are taken to have one mean free path λ, which isn't calculated. Correlations that make electrons heavier are left out."], "structure": {"cell": {"a": 6.515, "b": 9.318, "c": 9.24}, "sites": [["Nb", "2a", 0, 0, 0], ["Nb", "2b", 0.5, 0, 0], ["Nb", "4e", 0.25, 0.25, 0], ["Nb", "4f", 0.25, 0.25, 0.5], ["Nb", "8n", 0, 0.25, 0.2526], ["Nb", "8o", 0.2518, 0, 0.2578], ["W", "2c", 0.5, 0, 0.5], ["Ir", "2d", 0, 0, 0.5]], "relaxed_in": "r²SCAN", "starting_structure": "a calculated one from the Alexandria database"}, "values": {"plasma_frequency_eV": 5.94, "rms_fermi_velocity_1e5_m_per_s": 4.91, "resistivity_times_mean_free_path_1e-16_ohm_m2": 7.44, "lowest_plasma_frequency_eV": 5.0, "highest_plasma_frequency_eV": 7.04, "resistivity_times_mean_free_path_along_best_axis_1e-16_ohm_m2": 5.3, "resistivity_times_mean_free_path_along_worst_axis_1e-16_ohm_m2": 10.2}, "ground_state": {"method": "r²SCAN", "program": "dft", "energy_above_hull_meV_per_atom": 13, "magnetic_order": "none"}, "notes_on_the_results": {"notes": ["The plasma frequency is 7.04 eV along a, 5.59 along b and 5.00 along c, with a root mean square of 5.94. On their own k-mesh, these sums have 0.98 states per eV and atom at the Fermi level.", "The resistivity times λ is 5.30 × 10⁻¹⁶ Ω m² along a, 8.58 along b and 10.2 along c, with a harmonic mean of 7.44."]}, "run_times": {"this_property": ["r²SCAN single point with band energies, 37 runs (16 atoms, 144 k-points): from 13 s (bands at 55 k-points) to 3.1 min (bands at 857 k-points) on 16 vCPUs, summing to 34 min.", "BoltzTraP2, band interpolation and Boltzmann transport, 5 runs (16 atoms, 17 bands): from 6 s (55 irreducible k-points) to 35 s (2,316 irreducible k-points) on 4 vCPUs (Intel Xeon), summing to 66 s.", "BoltzTraP2, band interpolation and Boltzmann transport, 2 runs (16 atoms, 17 bands): 2.1 min (6,203 irreducible k-points) and 12 min (12,844 irreducible k-points) on 32 vCPUs (AMD EPYC).", "Together these used 17 vCPU-hours."]}}